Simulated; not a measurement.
{"film": "amorphous InGaZnO₄ (cooled at 3 K/ps)", "defect": "one added H", "method": "Plane-wave PAW DFT in VASP 6.6.1, with the potentials In_d, Ga_d_GW, Zn, O and H, at 450 eV, in a periodic amorphous cell of about 72 metal atoms, made self-consistent at the one k-point (¼, ¼, ¼). Each run begins with a rough one in PBEsol, which in a charged cell gives a BRMIX warning, as it starts from neutral atoms. Every run is a single point at a structure that r²SCAN relaxed in our DFT code, in a cell that a learned potential had quenched. A defect's structure is a minimum from a search about one site. It needn't be the lowest there, nor its charge the stable one. The cell has one defect for about 100 O, and a uniform background cancels any charge. Its O are matched to the perfect film's by the least movement, which also names any vacant site, and a distance from the defect is from the nearest of that site and its H. r²SCAN and LAK are meta-GGAs, and HSE06 is a screened hybrid. A shift is a core electron's binding energy, as XPS sees it, less its element's mean in the perfect cell. An initial-state shift has no hole, and is that of the depth of r²SCAN's 1s level, for the metals too. A shift with the hole comes from the cost in total energy of taking an electron from one atom's O 1s, In 3d, Ga 2p or Zn 2p shell and out of the cell, while the valence electrons relax, without spin, and the atoms and the other core electrons are held. That cost less the 1s level's depth is set against its mean over eight O, or two atoms of that metal, drawn at random from the perfect cell, and the difference is added to the initial-state shift. A defect's cell is aligned with the perfect one on the levels of the half of the atoms that lie furthest from the defect. The atoms described are any hydroxyl's O, the nearest metal to any H on metal and, where electrons are trapped, the nearby metal or pair of metals whose spheres gain most s electrons in r²SCAN. Beside an H, those must also match the metals that hold the electrons in our DFT code. If that leaves no O or no metal, the most changed one is added, which is that within 4 Å whose 1s level the defect moves most, up or down. In, Ga and Zn count as bonded to O within 2.65, 2.35 and 2.5 Å, and to H within 2.45, 2.2 and 2.25, and H to O within 1.3.", "film's_making": "The film is modelled by 8 cubic, periodic and stoichiometric cells of 168 atoms, with no surface and no hydrogen of their own. A learned potential cooled each from a melt, at 3 K/ps from 1,900 to 700 K, at no pressure. r²SCAN relaxed the cells to zero pressure, though a cube keeps a shear stress of about 1 GPa, and aged them: it put a vacancy (neutral, and +2) or a proton at each O, or a hydride beside each metal atom, relaxed, undid that and relaxed again, and kept any form that was over 0.04 eV lower with no O–O or metal–metal bond. A wider search can still find lower ones. A sputtered or ALD film isn't made so, and its structure may differ.", "known_errors": "An initial-state shift can have the wrong sign beside a defect: in our first 450 or so defects, r²SCAN's hole added 0.4 to 1.0 eV at a hydroxyl, and took 0.3 to 1.0 eV from a metal with trapped electrons, 0.2 ± 0.1 from a hydride's metal and 0.1 ± 0.2 from an O beside a vacancy. Beside a charged defect that was alone, with no free carriers, the shifts would be roughly 0.2 eV higher for each positive charge and lower for each negative one, which can be 100% of them, and that isn't added. The few drawn atoms leave the zero of the shifts with a hole unsure by about 0.04 eV, or 8% of a shift of 0.5 eV. In five defects' cells, a cutoff of 600 eV or four k-points moved r²SCAN's shifts by at most 0.01 eV, or 2% of their mean size. Between gases, such shifts were within about 5% of those of PySCF with all electrons, though each metal had only two or three gases. No larger cell was tried, and no second code has repeated a film.", "lab_check": "Against hydroxyls' measured O 1s shifts in eight crystalline hydroxides and oxyhydroxides, r²SCAN's were 14% (0.16 eV) off on average, mostly too small, which passes our bar of 25%. LAK's and HSE06's were 12% off. In amorphous InGaZnO₄, ZnGa₂O₄ and ZnAl₂O₄, seven separations of O 1s from a metal's line, less the same in that metal's own oxide, were 92% (0.23 eV) off in r²SCAN, which misses that bar, though the sources themselves scatter by 0.1 to 0.3 eV. The shifts of metal–metal bonds in GaSe and InSe had the right sign and were 33% too small, but are too few for a test. No shift at a vacancy or a hydride was checked.", "series": "XPS shifts: added H atoms in amorphous InGaZnO₄ (cooled at 3 K/ps)", "cell": {"name": "cell 5, site 73", "atoms_with_no_defect": "In24 Ga24 Zn24 O96", "side_Å": 12.88, "film's_density_g/cm³": 5.88}, "charge": "+1", "hydrogen_is": "a hydroxyl", "atoms_within_4_Å_of_the_defect_or_described_below,_by_their_numbers_in_this_cell,_xyz_in_Å": "H 168: 0.00 0.00 0.00; O 98: 0.42 -0.65 -0.63; O 86: -0.81 1.33 0.72; Zn 51: -2.16 0.54 -0.36; Ga 45: 0.50 0.52 -2.30; Zn 65: 2.41 -0.11 -0.02; O 136: 1.87 -0.13 1.81; In 14: -0.65 -2.52 -0.27; Zn 66: 0.35 1.29 2.29; O 149: -1.39 0.61 -2.19; O 73: -0.48 -1.96 1.88; O 74: 1.03 2.09 -1.50; O 135: -2.43 -1.37 -0.31; In 21: -0.14 3.16 -0.12; O 80: 2.43 -0.11 -2.06; Zn 67: 1.41 -1.95 2.46; In 9: -1.83 -0.68 3.09; O 117: 1.15 3.10 1.90; O 143: -0.10 0.15 3.86; O 144: 1.16 -3.55 -1.07; In 2: 2.24 -2.26 -2.29; O 85: 3.48 -1.85 -0.29; O 95: 0.63 -1.71 -3.53; O 125: 3.60 1.66 0.47", "about_this_form": ["A wider search in r²SCAN has since found a lower form at this site and charge."], "atoms": [{"line": "O 1s of atom 98", "is": "a hydroxyl's O", "neighbours_(and_how_many_O_each_metal_has)": "Ga at 2.04 Å (5 O), Zn at 2.16 Å (5 O), In at 2.18 Å (6 O); H at 1.001 Å", "from_the_defect_Å": 1.0, "in_the_perfect_film": "Ga at 1.91 Å (5 O), In at 2.09 Å (6 O), Zn at 2.09 Å (5 O), In at 2.29 Å (6 O)", "moved_from_there_Å": 0.5, "initial-state_shift_in_r²SCAN_eV": 0.4, "of_which_the_change_from_the_perfect_film_eV": 0.96, "shift_with_the_hole_eV": {"r²SCAN": 0.85, "LAK": 0.96, "HSE06": 0.84}}, {"line": "In 3d of atom 2", "is": "the most changed metal within 4 Å", "neighbours": "O at 2.09, 2.11, 2.11, 2.16 and 2.39 Å; nearest metal Zn at 3.13 Å", "from_the_defect_Å": 3.92, "in_the_perfect_film": "O at 2.09, 2.14, 2.19, 2.19, 2.29 and 2.32 Å; nearest metal Zn at 2.93 Å", "moved_from_there_Å": 0.21, "initial-state_shift_in_r²SCAN_eV": 0.41, "of_which_the_change_from_the_perfect_film_eV": 0.47, "shift_with_the_hole_eV": {"r²SCAN": 0.35, "LAK": 0.37, "HSE06": 0.37}}], "other_atoms_within_4_Å": {"columns": "the atom (and its neighbours), its distance from the defect in Å, its initial-state shift in r²SCAN, and the change in that from the perfect film, in eV", "rows": ["O 86 (InZn2) 1.71 -0.58 0.29", "Zn 51 (4 O) 2.26 -0.47 0.13", "Ga 45 (5 O) 2.41 -0.25 0.13", "Zn 65 (5 O) 2.42 -0.05 0.09", "O 136 (Zn4) 2.60 -0.46 -0.10", "In 14 (6 O) 2.61 -0.06 0.18", "Zn 66 (5 O) 2.66 -0.41 0.05", "O 149 (Ga2Zn) 2.67 -0.43 -0.05", "O 73 (In2GaZn) 2.76 -0.15 0.01", "O 74 (In2Ga) 2.77 -0.55 -0.05", "O 135 (InGaZn) 2.81 -0.41 0.01", "In 21 (6 O) 3.16 -0.28 0.18", "O 80 (In2GaZn) 3.19 -0.13 0.39", "Zn 67 (5 O) 3.44 -0.22 -0.04", "In 9 (5 O) 3.66 0.44 -0.02", "O 117 (In2Zn2) 3.82 -0.36 0.04", "O 143 (In2Zn2) 3.86 -0.25 0.01", "O 144 (In3Ga) 3.89 0.28 0.23", "O 85 (In2GaZn) 3.96 0.04 0.08", "O 95 (InGaZn) 3.97 0.10 0.35", "O 125 (InZn3) 3.99 -0.11 0.18"]}, "initial-state_shifts_in_r²SCAN_of_the_cell's_95_O_other_than_a_hydroxyl's": {"mean_change_from_the_perfect_film_of_the_13_within_4_Å_eV": 0.11, "greatest_eV": {"here": 0.81, "at_the_same_sites_in_the_perfect_film": 0.79}, "number_over_+0.8_eV": {"here": 1, "at_the_same_sites_in_the_perfect_film": 0}}, "rough_addition_to_the_shifts_beside_the_defect_if_it_were_alone,_with_no_background_or_free_carriers,_as_a_point_charge_in_the_film's_calculated_static_permittivity_eV": 0.2, "mean_seconds_for_one_hole_on_16_vCPUs,_with_the_last_two_starting_from_r²SCAN's_orbitals": {"the start in PBEsol": 276, "r²SCAN": 480, "LAK": 506, "HSE06": 2640}, "run_times": ["r²SCAN ground state, with core levels and field gradients, in VASP, 2 runs (168 to 169 atoms): 634 to 863 s each on 16 vCPUs (AMD EPYC, Intel Xeon).", "single points with a core hole in r²SCAN, then LAK, then HSE06, in VASP, 2 runs (169 atoms): 3,752 to 4,055 s each on 16 vCPUs (AMD EPYC, Intel Xeon).", "LAK ground state, with core levels and field gradients, in VASP (169 atoms): 936 s on 16 vCPUs (Intel Xeon).", "HSE06 ground state, with core levels and field gradients, in VASP (169 atoms): 2,682 s on 16 vCPUs (Intel Xeon)."]}